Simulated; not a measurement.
{"film": "amorphous Ta₃N₅", "gas": "N₂", "method": "Plane-wave PAW DFT in VASP 6.6.1, at Γ, in fixed periodic cells with one neutral molecule or atom of the gas. The learned potential PET-MAD-S 1.6, with D3, proposed the sites and paths, and chose the optimiser's steps. Any structure here was then relaxed on r²SCAN+rVV10's own forces, with a cutoff of 400 eV and VASP's standard PAW datasets for most non-metals. Those settings also gave the vibrations, and leave multiple bonds such as N₂'s about 1% too long. Energies are single points at those structures, with more accurate datasets and a cutoff of 600 eV, in r²SCAN+rVV10, rev-vdW-DF2, PBE0-D3(BJ) and r²SCAN. The last lacks long-range dispersion, and any of them may prefer another site or path than the first's. Spin is assumed to be absent. Energies have no zero-point or thermal term, unless they say so.", "cells": "The film is modelled by 5 periodic cells, with no surface, which were chosen from 8 for a low energy and a wide gap. They were quenched from the melt, with springs to keep hot anions from pairing: 3 by the learned potential NEP89, under 1 GPa, at a median of about 40 K/ps and 2 by the learned potential PET-MAD-S 1.6 at a median of about 300 K/ps. The learned potential PET-MAD-S 1.6 then annealed each briefly and kept whichever of 230 or more local disturbances lowered it, and r²SCAN+rVV10 relaxed it to zero stress. This case tried 5 of them, with their atoms relaxed again in VASP.", "check_against_measurements": "This case has no verdict of its own. r²SCAN+rVV10's medians, with zero-point energy, were compared with measurements by marks that were set beforehand. Plain, melt-quenched amorphous SiO₂ passes, against silica glass. For He, Ne, H₂, O₂, Ar and N₂ the barriers to diffusion are off by 0.11 eV (14%) on average, and the permeabilities, at 200 to 1,000 °C, by a factor of 5. With Kr too, the permeabilities' activation energies are off by 0.16 eV (19%). Ar's barriers are too high, and O₂'s and N₂'s too low. SiO₂ of ordinary density that was built by bond switching is too open: its permeabilities are about 30 times too high, and their activation energies just miss their mark of 25%. A looser set of four barriers to diffusion, whose real films may differ from these cells, is off by 44%, and misses its mark of 35%. He's in amorphous ZrSiO₄ is within 1%, and water's is too low by under 10% in SiO₂ and by about a quarter in porous SiCOH, but H₂'s in hydrogenated carbon is six times too high. Against membranes that probably have pores or defects, with no mark, the activation energies of He and H₂ in SiC:H are six to eight times too high, and in the most methylated SiCOH, He's is about 20% too high and CO₂'s a third of the measured one. So a deposited film may pass a gas far more easily than these cells do.", "known_errors": "These are of the barrier to permeation in r²SCAN+rVV10, with percentages of the values' mean size. A case's cells scatter by 0.42 eV (37%) on average, as a standard deviation, so a median of five is itself rough. In cells of 22 films, nearly all of light elements, eight k-points or single points in a second code (our DFT code) each moved it by under 0.01 eV (under 1%) on average. Relaxing at the final settings moved it by 0.02 eV (1%), mostly through one cell that fell by a fifth. In the learned potential, eight copies of the cell with one molecule lowered it by 0.04 eV (3%) on average, and by up to 0.12 eV, in the 20 that converged. A harder search from another seed gave the same value, to 0.03 eV, in 24 of 28 cells, a lower one in two, a higher one in one, and no path in one. ", "film_alone": {"atoms_in_a_cell": {"N": 70, "Ta": 42}, "density_g_per_cm3": 10.25, "median_gap_at_Γ_eV": {"r²SCAN+rVV10": 1.62, "rev-vdW-DF2": 1.36, "PBE0-D3(BJ)": 3.0, "r²SCAN": 1.63}}, "definitions": "A cell's path is the lowest that was found on which the gas can go on without end, in any one direction, through the periodic film. A window is a narrow place between two voids, and a top is a maximum of the energy along a path. The barrier to permeation is the highest top's energy minus the free gas's, and is negative where the whole path lies below that. The barrier to diffusion is that top's energy minus the cell's lowest site's, for a gas that has come to equilibrium among the sites. The gas has to stay whole, with no new covalent bond, though it may bind to a metal's ion, and H₂O, NH₃, HF and H₂ to any cation. Nothing here includes pinholes, cracks, grain boundaries, pores wider than a cell or transport after a reaction, any of which can carry far more in a real film.", "cells_with_a_value": 0, "doubts": ["Some of these results are doubtful; see the notes after them."], "notes_on_the_results": {"doubts": ["The gas broke up or bonded to the film in 232 of the learned potential's 760 relaxations to a site. Those runs are left out. Many starts force it into tight places, so that share isn't a likelihood. Such a reaction could hold it more tightly, or carry it through in another form. A path also has to go round any hop in which it reacts, which can make the barrier far higher.", "There is no value in cells 1, 2, 3, 4 and 5. The learned potential found no endless path on which the gas that it was shown stays whole, so DFT had none to try."]}, "run_times": ["r²SCAN+rVV10 relaxation and vibrations of the free gas, in VASP (2 atoms): 443 s on 16 vCPUs (Intel Xeon).", "single points in r²SCAN+rVV10, then rev-vdW-DF2, then r²SCAN, then PBE0-D3(BJ), in VASP, 11 runs (2 to 114 atoms): 156 to 7,581 s each on 16 vCPUs (AMD EPYC, Intel Xeon).", "r²SCAN+rVV10 relaxation of the film alone, in VASP, 9 runs (112 atoms): 568 to 14,136 s each on 16 vCPUs (AMD EPYC, Intel Xeon).", "the search for sites and paths with the learned potential PET-MAD-S 1.6, 5 runs (114 atoms): 1,671 to 4,270 s each on 16 vCPUs (AMD EPYC, Intel Xeon).", "r²SCAN+rVV10 relaxation of the gas at a site, in VASP, 11 runs (114 atoms): 487 to 2,130 s each on 16 vCPUs (AMD EPYC, Intel Xeon).", "single points in r²SCAN+rVV10, in VASP, 5 runs (112 atoms): 502 to 1,143 s each on 16 vCPUs (AMD EPYC, Intel Xeon).", "r²SCAN+rVV10 vibrations of the gas in the held film, in VASP, 5 runs (114 atoms): 1,749 to 2,851 s each on 16 vCPUs (AMD EPYC, Intel Xeon)."]}